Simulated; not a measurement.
{"formula": "Zn2V3O8", "space_group": "C2/m", "property": "a calculation that gave no result", "of": {"calculation": "magnetocrystalline anisotropy", "settings": {"functional": "r2SCAN", "self-consistent": false}}, "method": {"name": "magnetocrystalline anisotropy, for the crystal as relaxed in r²SCAN+U (U = 1 eV on V)", "program": "dft"}, "notes": ["The remaining notes are on the crystal's structure and ground state.", "r²SCAN+U can choose the wrong magnetic order, or give one to a crystal that really has none.", "A U can give moments to a compound with one d electron that really has none, as it does the metal SrVO₃, and VO₂, whose ions really pair."], "caution": "The crystal's structure or ground state is in some doubt; see the notes after the results.", "structure": {"cell": {"a": 9.859, "b": 5.848, "c": 4.905, "beta": 102.15}, "sites": [["Zn", "4i", 0.2892, 0, 0.9081], ["V", "2a", 0, 0, 0], ["V", "4h", 0, 0.2655, 0.5], ["O", "4i", 0.0997, 0, 0.356], ["O", "4i", 0.3948, 0, 0.6152], ["O", "8j", 0.1189, 0.2281, 0.8552]], "relaxed_in": "r²SCAN+U (U = 1 eV on V)", "starting_structure": "a calculated one from the Alexandria database"}, "ground_state": {"method": "r²SCAN+U", "program": "dft", "energy_above_hull_meV_per_atom": 46, "magnetic_order": "antiferromagnetic"}, "notes_on_the_results": {"notes": ["The anisotropy is not settled, since second variation couldn't be solved, and self-consistent runs alone aren't made for an order of so low a symmetry. The finest k-mesh has 64 points, with a smearing of 0.05 eV.", "The remaining notes are on the crystal's structure and ground state.", "Another structure of this formula, one from the Materials Project in space group P31c, lies 18 meV per atom below the crystal."]}, "run_times": {"this_calculation": ["r²SCAN single point with force-theorem magnetic anisotropy, stopped by an error (26 atoms, 32 k-points, spin-polarised): 39 s on 16 vCPUs (AMD EPYC).", "r²SCAN single point, 2 runs (26 atoms, spin-polarised): 27 s (32 k-points) and 37 s (64 k-points) on 16 vCPUs (AMD EPYC).", "pymatgen, Ewald sums of magnetic dipoles: 1 s on 4 vCPUs (AMD EPYC).", "Together these used 28 vCPU-minutes."]}}